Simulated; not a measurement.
{"formula": "B8O", "space_group": "Cm", "property": "large polarons", "method": {"name": "r²SCAN, by Fröhlich's model and Feynman's solution of it, from the band masses, the Born charges and the vibrations at Γ", "program": "dft", "known_error": "In our tests on six simple semiconductors and halides, the electrons' coupling lay within 20% of the value that follows from measurements in five (listed by Devreese, arXiv:cond-mat/0004497) and was half of it in CuCl (whose measured phonon we took from memory), and holes, edges of d or f bands and compounds of Pb, Bi or Po weren't tested."}, "notes": ["Masses are in electron masses, at the polar phonons' energy from each band edge, and α is the Fröhlich coupling. The model leaves out short-range forces, which can trap a carrier whatever its α.", "The remaining notes are on the crystal's structure and ground state.", "The gap in r²SCAN is typically 20 to 30% too narrow, by our tests."], "values": {"electron_frohlich_coupling": 0.16, "electron_polaron_binding_meV": 18, "electron_polaron_mass_m_e": 1.3, "hole_frohlich_coupling": 0.124, "hole_polaron_binding_meV": 14, "hole_polaron_mass_m_e": 0.61, "mean_longitudinal_polar_phonon_meV": 112}, "structure": {"cell": {"a": 8.77, "b": 5.301, "c": 9.117, "beta": 110.2}, "sites": [["B", "2a", 0, 0, 0], ["B", "2a", 0.0739, 0, 0.655], ["B", "2a", 0.2031, 0, 0.9864], ["B", "2a", 0.3724, 0, 0.1438], ["B", "2a", 0.4973, 0, 0.4758], ["B", "2a", 0.5792, 0, 0.1527], ["B", "2a", 0.7053, 0, 0.4829], ["B", "2a", 0.8664, 0, 0.6534], ["B", "4b", 0.0023, 0.2204, 0.2065], ["B", "4b", 0.0751, 0.2609, 0.9216], ["B", "4b", 0.0768, 0.2349, 0.4134], ["B", "4b", 0.2022, 0.1659, 0.8186], ["B", "4b", 0.2068, 0.3305, 0.3138], ["B", "4b", 0.3672, 0.3344, 0.8245], ["B", "4b", 0.3714, 0.1698, 0.3094], ["B", "4b", 0.4949, 0.2373, 0.7179], ["O", "2a", 0.1029, 0, 0.5047], ["O", "2a", 0.4654, 0, 0.6264], ["O", "2a", 0.6107, 0, 0.0067]], "relaxed_in": "r²SCAN", "starting_structure": "a calculated one from the Materials Project"}, "ground_state": {"method": "r²SCAN", "program": "dft", "energy_above_hull_meV_per_atom": 20, "magnetic_order": "none"}, "notes_on_the_results": {"notes": ["ε∞ is 6.35 and ε₀ is 6.97, and 1/ε∞ − 1/ε₀, as a mean over directions, is 0.0141. The longitudinal polar modes that screen most lie between 62 and 142 meV.", "Electrons: the conductivity mass is 1.3, and α uses ⟨√m⟩² = 1.2. Summed over the polar modes, α is 0.16, and with a mean phonon of 112 meV the length √(ħ/2mω) is 5.4 Å. That is only a few atomic spacings, so the model's values are rough. The polaron is bound by 18.0 meV, and its mass is 1.3. With the band's anisotropy, the coupling adds to the polaron's mass, to first order, as α = 0.21 would in a round band. By direction and band, the masses run from about 0.47 to 2.9 or more, so one mass stands for them only roughly.", "Holes: the conductivity mass is 0.59, and α uses ⟨√m⟩² = 0.58. Summed over the polar modes, α is 0.12, and with a mean phonon of 113 meV the length √(ħ/2mω) is 7.6 Å. The polaron is bound by 14.0 meV, and its mass is 0.61.", "Each band within 0.12 eV of an edge is calculated out to 0.4 Å⁻¹ from it, and interpolated smoothly between the calculated directions. The conductivity mass is from the carriers' mean squared speed in those bands, by Boltzmann's weights. Their kT is set to two fifths of the phonons' energy, so that a parabolic band's current would be carried at that energy.", "For the coupling and the range of masses, a band is taken as a parabola in each direction, which understates α and the polaron's mass where it flattens further out. Where it doesn't reach the phonons' energy, the parabola is fitted where it comes nearest to that, and is rough. In the coupling, a split-off band counts by its Boltzmann factor at 300 K, or is left out if it's over 0.04 eV away and flat in some direction. A polaron's mass is the conductivity mass times the factor that Feynman's whole solution gives for the ellipsoid that best fits its band."]}, "run_times": {"this_property": ["r²SCAN DFPT Γ-point phonons, permittivity and Born charges with their ground state (27 atoms, 75 k-points, further k-points of its own for the field's response): 65 s on 16 vCPUs (AMD EPYC).", "r²SCAN single point with band energies, 2 runs (27 atoms, 63 k-points): 17 s (bands at 196 k-points) and 17 s (bands at 105 k-points) on 16 vCPUs (AMD EPYC).", "r²SCAN single point with band energies (27 atoms, 63 k-points, bands at 11 k-points): 12 s on 4 vCPUs (AMD EPYC).", "Together these used 27 vCPU-minutes."]}}